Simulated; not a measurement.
{"formula": "AgTeSeO6", "space_group": "P-31c", "property": "Bader charges", "method": {"name": "r²SCAN, with Bader's analysis of the density", "program": "our DFT code", "known_error": "In our tests on over 100 crystals, our DFT code's and VASP's mean charges of an element differed by 0.01 e in the median, and by about 0.3 e at most, in perchlorates, where our DFT code's match a calculation with all the electrons."}, "notes": ["A Bader charge is not an oxidation state: in a salt it's usually smaller, and in an alloy it also counts how the atoms share the space.", "Our own script averages the atoms' charges, and gives any maximum of the density on a bond between two like atoms of a non-metal or metalloid to those atoms.", "Electrons between the atoms, as in an electride, count as an atom's unless the density has a maximum there.", "The values leave out spin–orbit coupling.", "The remaining notes are on the crystal's structure and ground state.", "Without a U, r²SCAN can turn an insulating oxide or halide with moments into a metal.", "r²SCAN can give a metal moments that are too large, or that the real one lacks, and can choose the wrong order."], "caution": "The crystal's structure or ground state is in some doubt; see the notes after the results.", "structure": {"cell": {"a": 5.171, "c": 10.255}, "sites": [["Ag", "2b", 0, 0, 0], ["Te", "2c", "1/3", "2/3", 0.25], ["Se", "2d", "2/3", "1/3", 0.25], ["O", "12i", 0.0007, 0.3751, 0.1447]], "relaxed_in": "r²SCAN", "starting_structure": "a calculated one from the Alexandria database"}, "values": {"mean_charges_e": {"Ag": 0.87, "Te": 3.32, "Se": 2.18, "O": -1.06}, "mean_basin_volumes_Å3": {"Ag": 18.2, "Te": 9.1, "Se": 9.1, "O": 13.7}}, "ground_state": {"method": "r²SCAN", "program": "our DFT code", "energy_above_hull_meV_per_atom": 166, "magnetic_order": "ferromagnetic", "kind_of_order_is_decided_in_this_method": false}, "notes_on_the_results": {"notes": ["The remaining notes are on the crystal's structure and ground state.", "The magnetic order is undecided, since a rougher run with opposed spins, which are slight within the atomic spheres, ended near or below parallel spins and wasn't followed up."]}, "run_times": {"this_property": ["Our DFT code, r²SCAN single point with Bader charges (18 atoms, 500 k-points, spin-polarised): 36 s on 16 vCPUs (AMD EPYC)."]}}